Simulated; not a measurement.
{"formula": "AgSbP2S6", "space_group": "P-1", "property": "Mössbauer parameters", "of": {"nucleus": "121Sb"}, "method": {"name": "r²SCAN+rVV10", "program": "dft", "known_error": "In our tests its isomer shifts missed 16 measured ones by 0.5 mm/s on average, and its quadrupole couplings missed 83 measured ones of various elements, three of them Sb's, by 10% in the median."}, "notes": ["The parameters are for atoms at rest. Velocities are for the γ ray of 37.13 keV. The coupling is eQVzz, for the ground level's tabulated quadrupole moment Q of −543 mb (Stone, IAEA, INDC(NDS)-0833, 2021).", "The isomer shift is against InSb, from the density at the nucleus by a straight line that is fitted to the measured shifts of 16 sites. In our tests that line put InSb itself at +0.47 mm/s, and not at zero. How well it ranks similar crystals hasn't been tested.", "Spin–orbit coupling is left out, which can move the gradients at and beside Sb. In our tests it moved some heavy elements' by next to nothing, and Bi's in Bi₂Se₃ by over half.", "The remaining notes are on the crystal's structure and ground state.", "r²SCAN+rVV10 puts Cu's and Ag's filled d levels too high, so such a compound's gap is typically 0.6 to 1.1 eV too narrow, and can close."], "values": {"sites": {"Sb": {"isomer_shift_mm_per_s": -7.47, "quadrupole_coupling_mm_per_s": 3.85, "Vzz_1e21_V_per_m2": -8.79, "asymmetry": 0.24, "Vzz_axis": "at 44° to its shortest bond (to S)"}}}, "structure": {"cell": {"a": 6.353, "b": 7.313, "c": 9.625, "alpha": 93.44, "beta": 90.62, "gamma": 95.38}, "sites": [["Ag", "2i", 0.0497, 0.4973, 0.3201], ["Sb", "2i", 0.4748, 0.1577, 0.2186], ["P", "2i", 0.0539, 0.894, 0.9242], ["P", "2i", 0.4506, 0.3808, 0.5639], ["S", "2i", 0.123, 0.0082, 0.7468], ["S", "2i", 0.1875, 0.3162, 0.0815], ["S", "2i", 0.2102, 0.2375, 0.4538], ["S", "2i", 0.3107, 0.8006, 0.019], ["S", "2i", 0.3073, 0.765, 0.403], ["S", "2i", 0.3363, 0.5091, 0.7459]], "relaxed_in": "r²SCAN+rVV10", "starting_structure": "a guess, made by putting other elements into another crystal's structure, and relaxing or resizing it with learned potentials"}, "ground_state": {"method": "r²SCAN+rVV10", "program": "dft", "energy_above_hull_meV_per_atom": 0, "magnetic_order": "none"}, "notes_on_the_results": {"notes": ["By Löwdin's projections, Sb's valence shell holds 1.92 s and 2.25 p electrons, of which the p orbital along the axis of Vzz holds 0.79 electrons, and the two across it 0.73 each on average. These counts move charge from anions to cations, so they compare only between sites with like neighbours, and to about 0.03 electron. In our tests an imbalance of under 0.2 electron followed the gradient poorly. In a few test crystals an s electron was worth about −19 mm/s of shift, and a p electron +1."]}, "run_times": {"this_property": ["r²SCAN+rVV10 single point with electric field gradients (20 atoms, 90 k-points): 17 s on 16 vCPUs (AMD EPYC).", "r²SCAN+rVV10 single point (20 atoms, 90 k-points): 22 s on 16 vCPUs (AMD EPYC).", "Together these used 10 vCPU-minutes."]}}